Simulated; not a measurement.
{"material": "amorphous MgO on SiGe", "family": "amorphous insulators on silicon, germanium and other cubic channels", "design": {"channel": "SiGe", "host": "Mg", "guest": null, "share": 0.3, "nitrogen": 0}, "what": "one periodic stack of amorphous MgO and SiGe(001), with two interfaces", "formula": "Mg76Ge44O92Si44", "method": "A stack is periodic, with two abrupt interfaces on SiGe(001), and has no native oxide, interlayer, hydrogen or fixed charge. The insulator has just enough extra anions to take the electrons of the faces' cut bonds. The channel is an unstrained, ordered cell of eight atoms, and not a random alloy. The insulator was melted and quenched between the faces by the learned potential PET-MAD, with every mass set to 25 u, under restraints that keep the channel whole, its back bonds free of anions, the anions apart and the film unpolarised. Then r²SCAN relaxed it for up to about eight steps at one k-point, with the channel's inner planes held, and lined up the two sides by the potentials at their atoms. The insulator's edges are medians over 6 cells of the glass alone, which PET-MAD quenched and r²SCAN relaxed. They are from PBE0 with 1/ε∞ of exact exchange, in one snapshot of PET-MAD's zero-point and 300 K vibrations. The channel's edges are HSE06's at r²SCAN's lattice, with the valence edge raised as spin–orbit coupling raises r²SCAN's. The code is our DFT code, but for the channel's lattice and spin–orbit shift and the glass's ε∞, which are VASP's.", "check_against_measurements": {"summary": "This method failed its check, against internal photoemission from one group on 12 channels and photoemission from seven groups on silicon. Between channels, a change in the insulator's conduction edge over the channel's valence edge was 0.68 eV off (root mean square), where 0.5 was allowed and predicting no change gives 0.70. A change of insulator was 0.69 eV off for electrons, against 0.64, and 0.87 for holes, against 0.92. Without silica, both were about twice as far off as predicting no change. Against internal photoemission, the conduction edges of insulators other than silica lay 0.5 eV too low on silicon, on average, and 0.5 eV too high on germanium. Barriers for holes were 0.7 eV too high on average, and Al₂O₃'s and HfO₂'s on silicon 0.9 to 2.3 eV too high. Nine of the alloy channels weren't compared, SiGe among them. The channel's gap, which the barrier for electrons subtracts, is unchecked, as are the density, the permittivity and the bonds.", "properties": {}}, "caveats": ["The potential feels no long-range field, and it sets where the ions near the interface end up, and so the interface's dipole. Melting eight pairs again in r²SCAN moved their mean barriers by up to 0.7 eV, and the standard errors leave that out.", "A stack has a gap if r²SCAN gives it over 0.3 eV at its one k-point. The others are averaged in, and the mean is unsound if they are the majority.", "By our own rule, a cell is partly crystallised if its cations' strongest Bragg peak is over half a perfect crystal's. Glassy ones have 0.15 to 0.4 of it, and some lie between.", "The hybrid's gaps of these glasses can miss those of real films by about 2 eV either way. Silica's is 9.9 eV against a measured 8.9 (Afanas'ev and Stesmans, 2000)."], "this_stack": {"electron_barrier_ev": 1.662, "hole_barrier_ev": 3.118, "r2scan_gap_at_one_k_point_ev": 1.075}, "mean_of_all_stacks": {"electron_barrier_ev": 1.804, "hole_barrier_ev": 2.976, "percent_with_a_gap": 90.0}, "partly_crystallised": false, "strongest_bragg_peak_of_the_cations": 0.14, "mean_atom_of_the_channel_faces": {"bonds_to_insulator_anions": 2.062, "bonds_to_insulator_cations": 0.188, "bonds_along_the_face": 0.0, "share_with_under_four_bonds": 0.0}, "largest_force_left_ev_angstrom": 0.065, "quench_ps": 15.0, "structure_from_learned_potential": {"lattice_angstrom": [[11.106, 0.0, 0.0], [0.0, 11.106, 0.0], [0.0, 0.0, 31.924]], "sites_fractional": [["Si", 0.9948, 0.9715, 0.4334], ["Ge", 0.2785, 0.2706, 0.4307], ["Si", 0.9977, 0.4666, 0.4382], ["Ge", 0.2696, 0.7647, 0.4318], ["Si", 0.4758, 0.9774, 0.4381], ["Ge", 0.7805, 0.255, 0.4306], ["Si", 0.4937, 0.4769, 0.4294], ["Ge", 0.7736, 0.7735, 0.4396], ["Si", 0.126, 0.3738, 0.3898], ["Ge", 0.3847, 0.1173, 0.3907], ["Si", 0.1268, 0.8705, 0.3891], ["Ge", 0.387, 0.6226, 0.3901], ["Si", 0.6305, 0.368, 0.3896], ["Ge", 0.8949, 0.1146, 0.3889], ["Si", 0.6227, 0.8761, 0.3957], ["Ge", 0.89, 0.6221, 0.3979], ["Si", 0.0073, 0.2496, 0.3467], ["Ge", 0.2467, 0.003, 0.3475], ["Si", 0.0024, 0.7453, 0.3487], ["Ge", 0.2483, 0.5043, 0.3478], ["Si", 0.5054, 0.2463, 0.3475], ["Ge", 0.7456, 0.0008, 0.3493], ["Si", 0.5083, 0.7529, 0.3486], ["Ge", 0.7535, 0.5059, 0.3502], ["Si", 0.1223, 0.125, 0.3044], ["Ge", 0.3778, 0.375, 0.3044], ["Si", 0.1223, 0.625, 0.3044], ["Ge", 0.3778, 0.875, 0.3044], ["Si", 0.6223, 0.125, 0.3044], ["Ge", 0.8778, 0.375, 0.3044], ["Si", 0.6223, 0.625, 0.3044], ["Ge", 0.8778, 0.875, 0.3044], ["Si", 0.0027, 0.0, 0.2609], ["Ge", 0.2472, 0.25, 0.2609], ["Si", 0.0027, 0.5, 0.2609], ["Ge", 0.2472, 0.75, 0.2609], ["Si", 0.5027, 0.0, 0.2609], ["Ge", 0.7472, 0.25, 0.2609], ["Si", 0.5027, 0.5, 0.2609], ["Ge", 0.7472, 0.75, 0.2609], ["Si", 0.1223, 0.375, 0.2174], ["Ge", 0.3778, 0.125, 0.2174], ["Si", 0.1223, 0.875, 0.2174], ["Ge", 0.3778, 0.625, 0.2174], ["Si", 0.6223, 0.375, 0.2174], ["Ge", 0.8778, 0.125, 0.2174], ["Si", 0.6223, 0.875, 0.2174], ["Ge", 0.8778, 0.625, 0.2174], ["Si", 0.0027, 0.25, 0.1739], ["Ge", 0.2472, 0.0, 0.1739], ["Si", 0.0027, 0.75, 0.1739], ["Ge", 0.2472, 0.5, 0.1739], ["Si", 0.5027, 0.25, 0.1739], ["Ge", 0.7472, 0.0, 0.1739], ["Si", 0.5027, 0.75, 0.1739], ["Ge", 0.7472, 0.5, 0.1739], ["Si", 0.1223, 0.125, 0.1305], ["Ge", 0.3778, 0.375, 0.1305], ["Si", 0.1223, 0.625, 0.1305], ["Ge", 0.3778, 0.875, 0.1305], ["Si", 0.6223, 0.125, 0.1305], ["Ge", 0.8778, 0.375, 0.1305], ["Si", 0.6223, 0.625, 0.1305], ["Ge", 0.8778, 0.875, 0.1305], ["Si", 0.0047, 0.0045, 0.0889], ["Ge", 0.2475, 0.2448, 0.0851], ["Si", 0.0077, 0.5005, 0.0841], ["Ge", 0.251, 0.743, 0.0845], ["Si", 0.4981, 0.0096, 0.0883], ["Ge", 0.7419, 0.2537, 0.0863], ["Si", 0.5038, 0.4992, 0.0848], ["Ge", 0.7477, 0.7489, 0.085], ["Si", 0.1293, 0.3734, 0.0388], ["Ge", 0.3991, 0.1457, 0.0407], ["Si", 0.1259, 0.8842, 0.0463], ["Ge", 0.3919, 0.6246, 0.0371], ["Si", 0.6133, 0.3692, 0.039], ["Ge", 0.8913, 0.1422, 0.047], ["Si", 0.6194, 0.8886, 0.0463], ["Ge", 0.8897, 0.6334, 0.0395], ["Si", 0.9789, 0.2772, 0.9968], ["Ge", 0.2824, 0.985, 0.006], ["Si", 0.9919, 0.7935, 0.0], ["Ge", 0.2792, 0.4745, 0.9922], ["Si", 0.5081, 0.2785, 0.9774], ["Ge", 0.772, 0.0038, 0.0078], ["Si", 0.4975, 0.7846, 0.9981], ["Ge", 0.7596, 0.4935, 0.9989], ["Mg", 0.6205, 0.1486, 0.5145], ["O", 0.5475, 0.5395, 0.5579], ["Mg", 0.1404, 0.1256, 0.9224], ["O", 0.2295, 0.7114, 0.5653], ["O", 0.2261, 0.5394, 0.7529], ["O", 0.3756, 0.9018, 0.8892], ["O", 0.8249, 0.3922, 0.8055], ["Mg", 0.8325, 0.3845, 0.7442], ["Mg", 0.5805, 0.2774, 0.7361], ["O", 0.7396, 0.7482, 0.4929], ["Mg", 0.5169, 0.2183, 0.5942], ["Mg", 0.0172, 0.8498, 0.8772], ["Mg", 0.0264, 0.1391, 0.7502], ["Mg", 0.386, 0.0745, 0.9128], ["Mg", 0.5923, 0.5707, 0.7298], ["O", 0.5896, 0.3534, 0.626], ["O", 0.7942, 0.2204, 0.8874], ["Mg", 0.1601, 0.3613, 0.5227], ["Mg", 0.9044, 0.5497, 0.5651], ["Mg", 0.6093, 0.0392, 0.7663], ["O", 0.5001, 0.7376, 0.8353], ["O", 0.8794, 0.8947, 0.451], ["O", 0.0119, 0.2027, 0.9544], ["O", 0.6388, 0.2058, 0.7911], ["Mg", 0.3801, 0.1409, 0.5135], ["O", 0.8215, 0.2835, 0.5755], ["Mg", 0.2576, 0.2842, 0.6208], ["Mg", 0.6163, 0.7555, 0.7888], ["Mg", 0.8926, 0.1052, 0.9188], ["Mg", 0.1041, 0.7565, 0.6078], ["O", 0.8707, 0.3707, 0.9814], ["Mg", 0.0654, 0.135, 0.8371], ["Mg", 0.8284, 0.8242, 0.5433], ["Mg", 0.6054, 0.642, 0.6078], ["O", 0.2589, 0.1746, 0.8807], ["Mg", 0.376, 0.9055, 0.747], ["Mg", 0.2478, 0.0525, 0.5945], ["O", 0.7833, 0.4876, 0.5263], ["Mg", 0.8518, 0.9624, 0.7861], ["O", 0.3136, 0.4558, 0.6261], ["O", 0.1819, 0.058, 0.7994], ["Mg", 0.7322, 0.4167, 0.6563], ["Mg", 0.5293, 0.2785, 0.833], ["O", 0.7223, 0.5319, 0.9444], ["Mg", 0.3341, 0.1084, 0.8263], ["Mg", 0.7939, 0.2251, 0.8229], ["Mg", 0.7424, 0.8592, 0.9394], ["O", 0.9421, 0.4854, 0.7073], ["O", 0.6963, 0.7826, 0.5834], ["Mg", 0.9485, 0.8715, 0.7094], ["Mg", 0.2515, 0.333, 0.8502], ["O", 0.514, 0.1331, 0.87], ["O", 0.1358, 0.2781, 0.7377], ["O", 0.5111, 0.0578, 0.4786], ["Mg", 0.5148, 0.7739, 0.8993], ["Mg", 0.1647, 0.5994, 0.5209], ["Mg", 0.0831, 0.6052, 0.7139], ["O", 0.2476, 0.2285, 0.4835], ["O", 0.4439, 0.9852, 0.7988], ["Mg", 0.4703, 0.0726, 0.6749], ["O", 0.4016, 0.3812, 0.9669], ["Mg", 0.558, 0.4746, 0.9203], ["Mg", 0.7285, 0.8894, 0.6738], ["Mg", 0.3739, 0.4284, 0.7611], ["Mg", 0.2454, 0.8421, 0.9291], ["Mg", 0.1334, 0.4866, 0.6206], ["O", 0.7352, 0.6309, 0.7616], ["O", 0.7617, 0.6538, 0.8405], ["O", 0.8, 0.9549, 0.7271], ["O", 0.5581, 0.9244, 0.655], ["Mg", 0.8083, 0.3717, 0.9216], ["Mg", 0.6578, 0.6011, 0.5123], ["Mg", 0.8294, 0.6383, 0.7103], ["Mg", 0.1428, 0.12, 0.5166], ["O", 0.0476, 0.0301, 0.4755], ["Mg", 0.2673, 0.8368, 0.5241], ["O", 0.074, 0.9748, 0.7263], ["Mg", 0.8625, 0.3386, 0.5135], ["O", 0.0264, 0.0297, 0.8884], ["Mg", 0.4669, 0.5616, 0.842], ["Mg", 0.7724, 0.8258, 0.8535], ["Mg", 0.3689, 0.581, 0.5785], ["O", 0.6165, 0.0794, 0.5714], ["O", 0.6784, 0.4139, 0.7134], ["Mg", 0.5627, 0.9761, 0.8472], ["O", 0.5064, 0.7798, 0.7416], ["O", 0.7524, 0.0446, 0.953], ["O", 0.4526, 0.6082, 0.9062], ["O", 0.7667, 0.194, 0.4843], ["Mg", 0.5964, 0.9205, 0.5967], ["Mg", 0.8091, 0.6193, 0.8978], ["O", 0.8809, 0.9957, 0.558], ["O", 0.8698, 0.8748, 0.9888], ["Mg", 0.6903, 0.5081, 0.8131], ["O", 0.6488, 0.8928, 0.89], ["O", 0.4872, 0.1446, 0.9576], ["Mg", 0.6857, 0.4181, 0.5746], ["O", 0.5859, 0.4316, 0.86], ["O", 0.4153, 0.3121, 0.7155], ["Mg", 0.3505, 0.6741, 0.744], ["O", 0.947, 0.7199, 0.5743], ["Mg", 0.2944, 0.196, 0.7414], ["O", 0.5154, 0.5145, 0.7829], ["O", 0.2782, 0.0069, 0.5355], ["Mg", 0.9067, 0.0926, 0.508], ["O", 0.0057, 0.2373, 0.5202], ["O", 0.0751, 0.7612, 0.96], ["O", 0.2002, 0.5229, 0.9465], ["O", 0.8712, 0.7827, 0.9041], ["Mg", 0.011, 0.287, 0.5831], ["Mg", 0.3107, 0.639, 0.6599], ["O", 0.0557, 0.462, 0.5655], ["O", 0.134, 0.9404, 0.6241], ["O", 0.0723, 0.492, 0.48], ["O", 0.9563, 0.8444, 0.817], ["O", 0.394, 0.3788, 0.4465], ["O", 0.379, 0.1489, 0.6245], ["O", 0.6915, 0.9191, 0.8059], ["O", 0.5895, 0.7691, 0.9594], ["O", 0.6907, 0.6977, 0.6719], ["O", 0.3616, 0.2757, 0.8019], ["Mg", 0.8224, 0.7081, 0.6221], ["O", 0.5491, 0.5302, 0.4717], ["Mg", 0.9507, 0.9606, 0.6185], ["O", 0.2897, 0.5087, 0.8444], ["O", 0.6074, 0.1208, 0.7106], ["Mg", 0.4528, 0.4298, 0.5158], ["Mg", 0.057, 0.613, 0.9251], ["O", 0.894, 0.2344, 0.7165], ["Mg", 0.2043, 0.9377, 0.6848], ["O", 0.0854, 0.3159, 0.8316], ["O", 0.0296, 0.5572, 0.8059], ["O", 0.2368, 0.0141, 0.9527], ["O", 0.2059, 0.7302, 0.4803], ["Mg", 0.1834, 0.633, 0.8162], ["O", 0.8132, 0.0499, 0.6432], ["Mg", 0.7821, 0.1142, 0.6985], ["Mg", 0.7785, 0.1193, 0.5905], ["O", 0.4382, 0.5713, 0.6987], ["O", 0.9205, 0.1165, 0.8004], ["O", 0.6187, 0.3192, 0.9449], ["O", 0.9344, 0.4978, 0.9], ["O", 0.7764, 0.5358, 0.6127], ["Mg", 0.4996, 0.7676, 0.6781], ["O", 0.9038, 0.8251, 0.6542], ["O", 0.1327, 0.6328, 0.6531], ["Mg", 0.901, 0.6744, 0.7938], ["O", 0.1867, 0.2113, 0.5699], ["Mg", 0.3617, 0.8412, 0.8316], ["O", 0.0889, 0.3223, 0.6381], ["Mg", 0.2861, 0.5857, 0.8989], ["Mg", 0.1127, 0.4124, 0.7784], ["Mg", 0.0252, 0.3287, 0.6928], ["O", 0.3703, 0.8524, 0.9827], ["Mg", 0.6363, 0.1557, 0.9166], ["O", 0.1645, 0.7218, 0.8839], ["Mg", 0.9617, 0.4378, 0.8433], ["O", 0.9688, 0.7209, 0.7366], ["O", 0.2937, 0.4802, 0.5313], ["Mg", 0.1147, 0.9001, 0.7821], ["O", 0.8856, 0.3723, 0.4491], ["O", 0.4974, 0.2643, 0.5335], ["Mg", 0.4511, 0.4173, 0.6663], ["O", 0.3766, 0.8767, 0.4539], ["O", 0.3038, 0.7907, 0.697], ["O", 0.4441, 0.69, 0.6224], ["O", 0.3309, 0.0426, 0.7112], ["O", 0.2539, 0.7839, 0.7878]]}, "structure_after_r2scan": {"lattice_angstrom": [[11.106, 0.0, 0.0], [0.0, 11.106, 0.0], [0.0, 0.0, 31.924]], "sites_fractional": [["Si", 0.9893, 0.9687, 0.4341], ["Ge", 0.2711, 0.2672, 0.4318], ["Si", 0.989, 0.465, 0.4383], ["Ge", 0.2656, 0.763, 0.4326], ["Si", 0.4714, 0.9764, 0.4373], ["Ge", 0.7746, 0.2533, 0.4308], ["Si", 0.4865, 0.4724, 0.4297], ["Ge", 0.7679, 0.7721, 0.4396], ["Si", 0.121, 0.3716, 0.3909], ["Ge", 0.3791, 0.1175, 0.3909], ["Si", 0.123, 0.8673, 0.39], ["Ge", 0.3821, 0.6209, 0.3909], ["Si", 0.6252, 0.3652, 0.3899], ["Ge", 0.8914, 0.1145, 0.3897], ["Si", 0.6195, 0.8741, 0.3958], ["Ge", 0.8844, 0.6215, 0.3983], ["Si", 0.0049, 0.248, 0.3466], ["Ge", 0.2436, 0.9997, 0.3475], ["Si", 0.9995, 0.7434, 0.3486], ["Ge", 0.2454, 0.5009, 0.348], ["Si", 0.5018, 0.2443, 0.3471], ["Ge", 0.7439, 0.9983, 0.3492], ["Si", 0.5048, 0.7505, 0.3486], ["Ge", 0.7507, 0.5026, 0.3501], ["Si", 0.1223, 0.125, 0.3044], ["Ge", 0.3778, 0.375, 0.3044], ["Si", 0.1223, 0.625, 0.3044], ["Ge", 0.3778, 0.875, 0.3044], ["Si", 0.6223, 0.125, 0.3044], ["Ge", 0.8778, 0.375, 0.3044], ["Si", 0.6223, 0.625, 0.3044], ["Ge", 0.8778, 0.875, 0.3044], ["Si", 0.0027, 0.0, 0.2609], ["Ge", 0.2472, 0.25, 0.2609], ["Si", 0.0027, 0.5, 0.2609], ["Ge", 0.2472, 0.75, 0.2609], ["Si", 0.5027, 0.0, 0.2609], ["Ge", 0.7472, 0.25, 0.2609], ["Si", 0.5027, 0.5, 0.2609], ["Ge", 0.7472, 0.75, 0.2609], ["Si", 0.1223, 0.375, 0.2174], ["Ge", 0.3778, 0.125, 0.2174], ["Si", 0.1223, 0.875, 0.2174], ["Ge", 0.3778, 0.625, 0.2174], ["Si", 0.6223, 0.375, 0.2174], ["Ge", 0.8778, 0.125, 0.2174], ["Si", 0.6223, 0.875, 0.2174], ["Ge", 0.8778, 0.625, 0.2174], ["Si", 0.0027, 0.25, 0.1739], ["Ge", 0.2472, 0.0, 0.1739], ["Si", 0.0027, 0.75, 0.1739], ["Ge", 0.2472, 0.5, 0.1739], ["Si", 0.5027, 0.25, 0.1739], ["Ge", 0.7472, 0.0, 0.1739], ["Si", 0.5027, 0.75, 0.1739], ["Ge", 0.7472, 0.5, 0.1739], ["Si", 0.1223, 0.125, 0.1305], ["Ge", 0.3778, 0.375, 0.1305], ["Si", 0.1223, 0.625, 0.1305], ["Ge", 0.3778, 0.875, 0.1305], ["Si", 0.6223, 0.125, 0.1305], ["Ge", 0.8778, 0.375, 0.1305], ["Si", 0.6223, 0.625, 0.1305], ["Ge", 0.8778, 0.875, 0.1305], ["Si", 0.0028, 0.0057, 0.0898], ["Ge", 0.2448, 0.2465, 0.0858], ["Si", 0.0049, 0.5023, 0.0843], ["Ge", 0.2503, 0.7437, 0.0855], ["Si", 0.4964, 0.0107, 0.0889], ["Ge", 0.7399, 0.2553, 0.0868], ["Si", 0.5015, 0.4996, 0.085], ["Ge", 0.7475, 0.7491, 0.0859], ["Si", 0.1255, 0.3742, 0.0393], ["Ge", 0.3968, 0.1478, 0.0417], ["Si", 0.1247, 0.8847, 0.0484], ["Ge", 0.3873, 0.6255, 0.0376], ["Si", 0.6108, 0.3697, 0.0391], ["Ge", 0.8879, 0.1414, 0.0479], ["Si", 0.6185, 0.8879, 0.0479], ["Ge", 0.8871, 0.6349, 0.0395], ["Si", 0.9727, 0.278, 0.9984], ["Ge", 0.279, 0.9881, 0.0087], ["Si", 0.9911, 0.7953, 0.0024], ["Ge", 0.2731, 0.477, 0.9928], ["Si", 0.5053, 0.2799, 0.9788], ["Ge", 0.77, 0.0014, 0.0093], ["Si", 0.4938, 0.7864, 0.0006], ["Ge", 0.7552, 0.4945, 0.0001], ["Mg", 0.6114, 0.1444, 0.5152], ["O", 0.5358, 0.5333, 0.5578], ["Mg", 0.1326, 0.1261, 0.9239], ["O", 0.2115, 0.7036, 0.5675], ["O", 0.22, 0.5289, 0.7544], ["O", 0.3696, 0.9056, 0.8939], ["O", 0.8175, 0.3895, 0.8072], ["Mg", 0.8213, 0.3871, 0.7454], ["Mg", 0.5736, 0.276, 0.7361], ["O", 0.7317, 0.743, 0.4928], ["Mg", 0.5036, 0.2122, 0.5949], ["Mg", 0.0135, 0.8519, 0.8774], ["Mg", 0.0015, 0.1348, 0.7475], ["Mg", 0.3791, 0.077, 0.9155], ["Mg", 0.5895, 0.5798, 0.7281], ["O", 0.5747, 0.3484, 0.6268], ["O", 0.7853, 0.218, 0.8885], ["Mg", 0.1473, 0.3567, 0.5235], ["Mg", 0.8919, 0.5451, 0.5659], ["Mg", 0.5915, 0.042, 0.7701], ["O", 0.4798, 0.7542, 0.8381], ["O", 0.8718, 0.8942, 0.4516], ["O", 0.0042, 0.2042, 0.956], ["O", 0.6302, 0.21, 0.7921], ["Mg", 0.3724, 0.1317, 0.5133], ["O", 0.8072, 0.276, 0.5761], ["Mg", 0.2454, 0.2812, 0.6214], ["Mg", 0.6022, 0.7525, 0.7918], ["Mg", 0.884, 0.1063, 0.9208], ["Mg", 0.0866, 0.7513, 0.6103], ["O", 0.8626, 0.3693, 0.9835], ["Mg", 0.0591, 0.1178, 0.8384], ["Mg", 0.8154, 0.819, 0.544], ["Mg", 0.5914, 0.6367, 0.6061], ["O", 0.2545, 0.1795, 0.8845], ["Mg", 0.3689, 0.8981, 0.7497], ["Mg", 0.2359, 0.0485, 0.5963], ["O", 0.7727, 0.4821, 0.5272], ["Mg", 0.8396, 0.9567, 0.7864], ["O", 0.3021, 0.4533, 0.6264], ["O", 0.1842, 0.9979, 0.8203], ["Mg", 0.715, 0.4126, 0.6565], ["Mg", 0.521, 0.2728, 0.8356], ["O", 0.7147, 0.5308, 0.9461], ["Mg", 0.3284, 0.1033, 0.8303], ["Mg", 0.7875, 0.2212, 0.8235], ["Mg", 0.7396, 0.8543, 0.9408], ["O", 0.9437, 0.4836, 0.7131], ["O", 0.6836, 0.7782, 0.5842], ["Mg", 0.9468, 0.8709, 0.7093], ["Mg", 0.2418, 0.3311, 0.8516], ["O", 0.5057, 0.1254, 0.8712], ["O", 0.1233, 0.2644, 0.7386], ["O", 0.5047, 0.0532, 0.479], ["Mg", 0.505, 0.7762, 0.9017], ["Mg", 0.1555, 0.5953, 0.5205], ["Mg", 0.0823, 0.6046, 0.7162], ["O", 0.2401, 0.2237, 0.4848], ["O", 0.4342, 0.9885, 0.7991], ["Mg", 0.4623, 0.0655, 0.6761], ["O", 0.3969, 0.383, 0.9692], ["Mg", 0.5483, 0.4742, 0.9202], ["Mg", 0.7198, 0.8844, 0.6753], ["Mg", 0.3677, 0.4243, 0.7659], ["Mg", 0.2369, 0.8461, 0.9321], ["Mg", 0.1224, 0.4844, 0.6208], ["O", 0.734, 0.6242, 0.763], ["O", 0.7421, 0.6531, 0.8426], ["O", 0.7999, 0.9541, 0.7268], ["O", 0.55, 0.9204, 0.6559], ["Mg", 0.7972, 0.3689, 0.9231], ["Mg", 0.6491, 0.595, 0.512], ["Mg", 0.8304, 0.6389, 0.7124], ["Mg", 0.1334, 0.116, 0.5179], ["O", 0.0415, 0.0234, 0.4771], ["Mg", 0.2504, 0.8321, 0.5279], ["O", 0.0711, 0.9733, 0.7305], ["Mg", 0.8531, 0.3343, 0.5141], ["O", 0.0152, 0.0285, 0.892], ["Mg", 0.4577, 0.5722, 0.8433], ["Mg", 0.7687, 0.8248, 0.8546], ["Mg", 0.3568, 0.5751, 0.5783], ["O", 0.6021, 0.0715, 0.5722], ["O", 0.6687, 0.4144, 0.7142], ["Mg", 0.5441, 0.9576, 0.8488], ["O", 0.5037, 0.778, 0.7417], ["O", 0.7461, 0.0423, 0.9551], ["O", 0.4447, 0.6099, 0.908], ["O", 0.7569, 0.1918, 0.4844], ["Mg", 0.5776, 0.9116, 0.5971], ["Mg", 0.7993, 0.6154, 0.8983], ["O", 0.8688, 0.9902, 0.558], ["O", 0.8692, 0.8753, 0.9904], ["Mg", 0.6808, 0.5062, 0.8134], ["O", 0.6458, 0.8899, 0.892], ["O", 0.483, 0.145, 0.9599], ["Mg", 0.6731, 0.4114, 0.5745], ["O", 0.5719, 0.4322, 0.8593], ["O", 0.4079, 0.3163, 0.7178], ["Mg", 0.3539, 0.6652, 0.7451], ["O", 0.9326, 0.715, 0.5756], ["Mg", 0.2894, 0.1977, 0.7391], ["O", 0.4983, 0.5365, 0.7825], ["O", 0.2697, 0.0015, 0.5376], ["Mg", 0.8968, 0.0872, 0.5079], ["O", 0.9951, 0.232, 0.5208], ["O", 0.0755, 0.7634, 0.9629], ["O", 0.1925, 0.5266, 0.9478], ["O", 0.8711, 0.7738, 0.9064], ["Mg", 0.9978, 0.2808, 0.5843], ["Mg", 0.3012, 0.6415, 0.659], ["O", 0.0416, 0.4549, 0.5665], ["O", 0.122, 0.9377, 0.6265], ["O", 0.0611, 0.4899, 0.4809], ["O", 0.9384, 0.8387, 0.8196], ["O", 0.3857, 0.3761, 0.4478], ["O", 0.3667, 0.1447, 0.6266], ["O", 0.6803, 0.9175, 0.807], ["O", 0.5835, 0.7696, 0.9616], ["O", 0.6861, 0.694, 0.6748], ["O", 0.3505, 0.2701, 0.8036], ["Mg", 0.8083, 0.7034, 0.6235], ["O", 0.5407, 0.5236, 0.4724], ["Mg", 0.9387, 0.9557, 0.6186], ["O", 0.2833, 0.5061, 0.8462], ["O", 0.5963, 0.1173, 0.7124], ["Mg", 0.4403, 0.4232, 0.5153], ["Mg", 0.0453, 0.6212, 0.9254], ["O", 0.8781, 0.2351, 0.7162], ["Mg", 0.1988, 0.9348, 0.687], ["O", 0.0776, 0.3048, 0.8316], ["O", 0.0225, 0.5511, 0.8081], ["O", 0.2301, 0.0181, 0.9562], ["O", 0.204, 0.7282, 0.4817], ["Mg", 0.1822, 0.6175, 0.8119], ["O", 0.8028, 0.0441, 0.6437], ["Mg", 0.7687, 0.1108, 0.6984], ["Mg", 0.7647, 0.1114, 0.5909], ["O", 0.4357, 0.5757, 0.6956], ["O", 0.9148, 0.1091, 0.801], ["O", 0.6123, 0.3185, 0.9444], ["O", 0.9257, 0.4946, 0.9013], ["O", 0.7618, 0.5305, 0.6134], ["Mg", 0.4898, 0.7645, 0.6783], ["O", 0.8982, 0.8181, 0.6549], ["O", 0.1221, 0.6282, 0.6548], ["Mg", 0.8929, 0.6686, 0.7957], ["O", 0.1727, 0.2052, 0.5718], ["Mg", 0.3217, 0.852, 0.836], ["O", 0.0773, 0.3206, 0.6393], ["Mg", 0.2771, 0.5907, 0.8995], ["Mg", 0.0973, 0.4027, 0.7776], ["Mg", 0.0145, 0.3275, 0.6939], ["O", 0.3672, 0.8564, 0.9866], ["Mg", 0.6283, 0.1493, 0.9171], ["O", 0.1605, 0.7301, 0.8864], ["Mg", 0.956, 0.4302, 0.8451], ["O", 0.9701, 0.724, 0.7396], ["O", 0.2819, 0.4751, 0.5317], ["Mg", 0.1015, 0.8789, 0.7838], ["O", 0.8765, 0.3719, 0.4499], ["O", 0.4861, 0.2585, 0.5343], ["Mg", 0.4384, 0.4173, 0.6672], ["O", 0.3717, 0.8766, 0.4525], ["O", 0.2961, 0.7867, 0.698], ["O", 0.4328, 0.6944, 0.6199], ["O", 0.3243, 0.0393, 0.7136], ["O", 0.2481, 0.7697, 0.787]]}, "definitions": "The barrier for holes is the channel's valence edge less the insulator's, and that for electrons is the insulator's conduction edge less the channel's. By our own rule, the glass's valence edge passes over one filled level for every 20 anions, which in oxides usually puts it 0.2 to 0.7 eV under the highest, and with nitrogen can put it further. Its conduction edge passes over up to as many empty levels that are spread over fewer than ten atoms.", "run_times": ["r²SCAN and HSE06 on the channel's crystal in our DFT code (8 atoms): 40 s on 16 vCPUs (AMD EPYC).", "melt, quench and vibrations of the glass with PET-MAD, 6 runs (132 atoms): 2,167 to 2,276 s each on 4 vCPUs (AMD EPYC).", "r²SCAN relaxation of the glass in our DFT code, 6 runs (132 atoms): 111 to 925 s each on 16 vCPUs (AMD EPYC, Intel Xeon).", "levels of the glass in our DFT code, once with HSE06 and twice with dielectric-dependent PBE0, 6 runs (132 atoms): 323 to 548 s each on 16 vCPUs (AMD EPYC).", "melt and quench of the insulator on the channel with PET-MAD, 10 runs (256 atoms): 712 to 1,393 s each on 16 vCPUs (AMD EPYC, Intel Xeon).", "r²SCAN relaxation of the stack in our DFT code, 10 runs (256 atoms): 163 to 474 s each on 16 vCPUs (AMD EPYC, Intel Xeon)."]}